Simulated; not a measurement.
{"formula": "Ti2VRu", "space_group": "P4/mmm", "property": "orbital make-up of the electronic states", "method": {"name": "r²SCAN, with Löwdin's projections of the states", "program": "our DFT code", "known_error": "In our tests on 61 crystals, our DFT code and VASP agreed within 0.05 eV on a centre and 1 point on a share nine times in ten, but another choice of orbitals often changes a share by 10 to 60% of itself, and typically moves a centre by 0.1 eV, or by 0.3 for an early metal's d and 0.7 for a metal's p."}, "notes": ["Our DFT code projects the states on free atoms' orbitals, made orthogonal by Löwdin's method, and our own script averages over energy, so counts and shares are approximate.", "A shell's centre is the mean energy of the middle 80% of its filled states, over all its element's atoms, and its marks are the means around their 10% and 90% points. Its count includes its share of the bonds, so a formally empty shell has one too.", "Energies are from the Fermi level, and states are counted down to −12 eV, or −17 for Ti 3d and V 3d. A shell may have gaps between its marks, so its centre is a mean and needn't be a level. Weight in a distant band can pull a mark far out, and the centre too.", "Densities of states are of both spins, and are converged to about 5%, except beside narrow peaks and in dips. Those at the Fermi level are averaged over about 0.1 eV, so beside a steep edge they take in its tail.", "The rest of the states lies in shells that aren't named, such as most elements' outer s, or in no orbital, as between the atoms. Most metals' empty p shells aren't projected on, so their neighbours' counts and shares take in part of that weight.", "The remaining notes are on the crystal's structure and ground state.", "r²SCAN can give a metal moments that are too large, or that the real one lacks, and can choose the wrong order."], "caution": "The crystal's structure or ground state is in some doubt; see the notes after the results.", "structure": {"cell": {"a": 4.401, "c": 3.116}, "sites": [["Ti", "2e", 0, 0.5, 0.5], ["V", "1a", 0, 0, 0], ["Ru", "1c", 0.5, 0.5, 0]], "relaxed_in": "r²SCAN", "starting_structure": "a calculated one from the Alexandria database"}, "values": {"filled_shells": {"Ti 3d": {"electrons_per_atom": 2.9, "centre_eV": -2.05, "lower_mark_eV": -3.7, "upper_mark_eV": -0.7}, "V 3d": {"electrons_per_atom": 3.9, "centre_eV": -1.8, "lower_mark_eV": -3.4, "upper_mark_eV": -0.8}, "Ru 4d": {"electrons_per_atom": 7.4, "centre_eV": -2.74, "lower_mark_eV": -3.9, "upper_mark_eV": -1.4}}, "states_at_the_fermi_level_per_eV_per_atom": 0.59, "mean_states_per_eV_per_atom_in_ranges_from_the_fermi_level": {"−1.5 to 0 eV": 0.93, "−0.3 to 0 eV": 0.42, "0 to 0.3 eV": 1.05, "0 to 1.5 eV": 1.02}, "shares_at_the_fermi_level_percent": {"Ti 3d": 56, "V 3d": 22, "Ru 4d": 8, "the rest": 14}, "states_at_the_fermi_level_per_eV_per_atom_of_its_element": {"Ti 3d": 0.65, "V 3d": 0.51, "Ru 4d": 0.19}}, "ground_state": {"method": "r²SCAN", "program": "our DFT code", "energy_above_hull_meV_per_atom": 0, "magnetic_order": "antiferromagnetic"}, "notes_on_the_results": {"notes": ["Within 1.5 eV of the Fermi level the density of states, per eV and atom and averaged over about 0.1 eV, is highest (2.11) at the upper end of that range. Within 1.5 eV of the Fermi level it is lowest (0.36) at −0.30 eV.", "The remaining notes are on the crystal's structure and ground state.", "In its magnetic order, a distortion strains the crystal by up to 0.5%, which is averaged out in the structure that is given."]}, "run_times": {"this_property": ["Our DFT code, r²SCAN single point with density of states (8 atoms, 392 k-points, 2,535-point k-mesh for the density of states, spin-polarised): 34 s on 16 vCPUs (Intel Xeon)."]}}